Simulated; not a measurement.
{"formula": "RbSrF3", "space_group": "P4/mbm", "property": "relaxed structure and formation energy", "method": {"name": "r²SCAN", "program": "dft", "known_error": "On oxides and halides in our tests, it missed measured formation enthalpies by 0.07 eV per atom and volumes by 1% on average. Its competing phases and elements may have used any of our builds. Put on one zero, their energies agreed within 0.13 meV per atom in nine of ten, but about one magnetic run in fifty ended in another state."}, "notes": ["A learned potential took the relaxation's first steps, and DFT finished it. No distortion of lower symmetry was looked for, except any that an order of spins or orbitals brings, so the crystal may be unstable against one.", "The hull is built from a list of measured and predicted phases of these elements, in the same method. Most of those were relaxed by a learned potential and then loosely by DFT, which in a few left the potential's cell as it was.", "A label such as F1 counts that element's sites, in the structure's order.", "The formation energy is relative to bcc Rb, fcc Sr (ferromagnetic in r²SCAN, unlike the real metal; the moments lower that metal by about 8 meV per Sr atom) and F₂ molecules.", "The gap of a halide in r²SCAN is typically 25 to 35% too narrow, by our tests."], "structure": {"cell": {"a": 6.504, "c": 4.773}, "sites": [["Rb", "2c", 0, 0.5, 0.5], ["Sr", "2a", 0, 0, 0], ["F", "2b", 0, 0, 0.5], ["F", "4g", 0.1785, 0.6785, 0]], "relaxed_in": "r²SCAN", "before_relaxation": {"source": "a calculated one from the Alexandria database", "space_group": "P4/mbm", "cell": {"a": 6.6, "c": 4.82}, "sites": [["Rb", "2c", 0, 0.5, 0.5], ["Sr", "2a", 0, 0, 0], ["F", "2b", 0, 0, 0.5], ["F", "4g", 0.1801, 0.6801, 0]]}}, "values": {"formation_energy_eV_per_atom": -3.642, "energy_above_hull_meV_per_atom": 51, "cohesive_energy_eV_per_atom": 4.68, "band_gap_eV": 6.84, "gap_is_direct": true, "least_direct_gap_eV": 6.84, "density_g_per_cm3": 3.78, "volume_Å3_per_atom": 20.19, "magnetic_order": "none", "dimensions_of_bonding": 3, "is_polar": false, "nearest_neighbours_Å": {"Sr–F": 2.39, "Rb–F": 2.9}, "neighbours": {"Rb": "8 F (4 at 2.90 and 4 at 3.25 Å) [distorted RbF₈ cube; 4 more F at 3.80 Å]", "Sr": "6 F at 2.39 Å [SrF₆ octahedron]", "F1": "2 Sr at 2.39 Å (180° apart) and 4 Rb at 3.25 Å", "F2": "2 Sr at 2.39 Å (148° apart) and 2 Rb at 2.90 Å"}, "lowest_mixture_of_other_formulas": [{"formula": "SrF2", "space_group": "Fm-3m", "share_of_atoms": 0.6, "formation_energy_eV_per_atom": -4.24, "structure_is_from": "the Materials Project"}, {"formula": "RbF", "space_group": "Fm-3m", "share_of_atoms": 0.4, "formation_energy_eV_per_atom": -2.87, "structure_is_from": "the Materials Project"}], "energy_above_that_mixture_meV_per_atom": 51}, "notes_on_the_results": {"notes": ["Through its 6 F, Sr shares corners with 6 Sr (Sr–F–Sr 148 to 180°). That count leaves out Rb.", "Another structure of this formula, one from OQMD in space group Pnma, lies 9 meV per atom below the crystal. That structure has a formation energy of −3.651 eV per atom and 20.2 Å³ per atom, and is listed with 20 atoms in its primitive cell. On its own mesh of k-points, that structure's gap is 7.0 eV in r²SCAN.", "No moments survive from a start with parallel spins.", "The band gap is direct, at Γ."]}, "run_times": {"relaxation_and_ground_state": ["The learned potential PET-MAD, first guess at the structure, which DFT may not use (10 atoms): 15 s on 4 vCPUs (AMD EPYC).", "r²SCAN single point, 2 runs (10 atoms): 9 s (48 k-points, spin-polarised) and 11 s (180 k-points) on 4 vCPUs (Intel Xeon).", "r²SCAN relaxation (10 atoms, 48 k-points, 4 steps): 10 s on 4 vCPUs (Intel Xeon).", "r²SCAN single point with band energies, 2 runs (10 atoms, 48 k-points): 7 s (bands at 11 k-points) and 9 s (bands at 54 k-points) on 4 vCPUs (Intel Xeon).", "Together these used 4.1 vCPU-minutes."]}}